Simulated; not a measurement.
{"formula": "LaIrPtAl5", "space_group": "Imm2", "property": "orbital make-up of the electronic states", "method": {"name": "r²SCAN, with Löwdin's projections of the states", "program": "our DFT code", "known_error": "In our tests on 61 crystals, our DFT code and VASP agreed within 0.05 eV on a centre and 1 point on a share nine times in ten, but another choice of orbitals often changes a share by 10 to 60% of itself, and typically moves a centre by 0.1 eV, or by 0.3 for an early metal's d and 0.7 for a metal's p."}, "notes": ["Our DFT code projects the states on free atoms' orbitals, made orthogonal by Löwdin's method, and our own script averages over energy, so counts and shares are approximate.", "A shell's centre is the mean energy of the middle 80% of its filled states, over all its element's atoms, and its marks are the means around their 10% and 90% points. Its count includes its share of the bonds, so a formally empty shell has one too.", "Energies are from the Fermi level, and states are counted down to −12 eV, or −17 for La 5d and Al 3p. A shell may have gaps between its marks, so its centre is a mean and needn't be a level. Weight in a distant band can pull a mark far out, and the centre too.", "Densities of states are of both spins, and are converged to about 5%, except beside narrow peaks and in dips. Those at the Fermi level are averaged over about 0.1 eV, so beside a steep edge they take in its tail.", "The rest of the states lies in shells that aren't named, such as most elements' outer s, or in no orbital, as between the atoms. Most metals' empty p shells aren't projected on, so their neighbours' counts and shares take in part of that weight.", "The d shell of La is wide enough to take in part of the neighbours' states, so its weight in the filled states and at the Fermi level can be too high.", "The f shell of La is empty in the free atom, so its count is mixed in from other states, and its weight in the filled states and at the Fermi level depends much on the projection.", "These states are calculated without spin–orbit coupling, which would split Ir 5d and Pt 5d."], "structure": {"cell": {"a": 4.114, "b": 7.282, "c": 9.951}, "sites": [["La", "2a", 0, 0, 0], ["Ir", "2b", 0, 0.5, 0.2379], ["Pt", "2b", 0, 0.5, 0.7602], ["Al", "2b", 0, 0.5, 0.0004], ["Al", "4d", 0, 0.1859, 0.6599], ["Al", "4d", 0, 0.1911, 0.3434]], "relaxed_in": "r²SCAN", "starting_structure": "a calculated one from the Open Quantum Materials Database"}, "values": {"filled_shells": {"La 5d": {"electrons_per_atom": 2.1, "centre_eV": -2.45, "lower_mark_eV": -6.1, "upper_mark_eV": -0.5}, "La 4f": {"electrons_per_atom": 0.2, "centre_eV": -1.55, "lower_mark_eV": -4.7, "upper_mark_eV": -0.2}, "Ir 5d": {"electrons_per_atom": 8.2, "centre_eV": -3.28, "lower_mark_eV": -5.0, "upper_mark_eV": -1.3}, "Pt 5d": {"electrons_per_atom": 9.0, "centre_eV": -4.5, "lower_mark_eV": -5.9, "upper_mark_eV": -2.5}, "Al 3p": {"electrons_per_atom": 2.1, "centre_eV": -3.63, "lower_mark_eV": -7.7, "upper_mark_eV": -0.7}}, "states_at_the_fermi_level_per_eV_per_atom": 0.31, "mean_states_per_eV_per_atom_in_ranges_from_the_fermi_level": {"−1.5 to 0 eV": 0.48, "−0.3 to 0 eV": 0.35, "0 to 0.3 eV": 0.28, "0 to 1.5 eV": 0.3}, "shares_at_the_fermi_level_percent": {"Al 3p": 45, "La 5d": 15, "Ir 5d": 14, "Pt 5d": 6, "La 4f": 4, "the rest": 16}, "states_at_the_fermi_level_per_eV_per_atom_of_its_element": {"La 5d": 0.38, "La 4f": 0.096, "Ir 5d": 0.34, "Pt 5d": 0.14, "Al 3p": 0.22}}, "ground_state": {"method": "r²SCAN", "program": "our DFT code", "energy_above_hull_meV_per_atom": 33, "magnetic_order": "none"}, "notes_on_the_results": {"notes": ["Within 1.5 eV of the Fermi level the density of states, per eV and atom and averaged over about 0.1 eV, is highest (0.61) at the lower end of that range. Within 1.5 eV of the Fermi level it is lowest (0.27) at +1.15 eV."]}, "run_times": {"this_property": ["Our DFT code, r²SCAN single point with density of states (8 atoms, 10×10×10 k-mesh, 18×18×18 k-mesh for the density of states): 57 s on 16 vCPUs (AMD EPYC)."]}}